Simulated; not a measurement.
{"step": "CF2CCHCCF* → CCCHCCF2* + F*", "face": "θ-CuAl₂(101)", "about": "Part of a network of reactions for the thermal atomic layer deposition of CuAl2 on itself. The slab was cut from the crystal at rev-vdW-DF2's lattice (a = 6.044, c = 4.870 Å), and is 6.3 Å thick, with its lowest 42% of atoms held and Al and Cu outermost. In rev-vdW-DF2 its surface energy is 20% above that of the lowest face that was tried, (001), at chemical potentials midway between those of the film's equilibria with its two neighbouring solids. In rev-vdW-DF2's tests of this slab with Cl, CO and an adatom, a finer k-mesh than the energies' moved an energy of adsorption by up to 0.03 eV (2.5%), a wider cell (where the site was the same) by 0.01 eV (1.1%), and more held layers by 0.11 eV (10.4%), where the percentages are of those energies' mean size. By rev-vdW-DF2's static energies this ending would take up more Al even at the film's Al-poor limit, so a lone fragment here binds to a face that would probably be partly covered. The film is taken to be this form of the crystal, though it may grow in another, or be amorphous.", "method": "Plane-wave PAW DFT in our DFT code. rev-vdW-DF2 made the structures and vibrations, from starts that learned potentials proposed, and r²SCAN+rVV10, optB88-vdW and RPBE are single points on those structures. optB88-vdW is close kin to rev-vdW-DF2, so their agreement shows little, and RPBE has no dispersion, so it binds large fragments too weakly. A star marks what is adsorbed. Each fragment is alone in its cell on a clean face, where a film that grows is crowded and rough. Energies are electronic, with no zero-point energy unless they say so. The slab is Al48Cu24, with its lowest 30 atoms held, in a cell of 1.41 nm² by 22.5 Å, with a dipole correction. Its k-mesh is 2×2 shifted for structures and 3×3 shifted for energies, which are extrapolated from a Gaussian smearing of 0.2 eV. Each energy had a search for lower electronic states. rev-vdW-DF2's also tested for a magnet, and the other methods have spin only where it found one. Wavenumbers are with the slab held still, so by the reduced mass the stretch of a bond to one of its atoms is too low, by up to about half where that atom is much the lighter. Reactants and products are each at their lowest found, and apart, from runs that aren't among those timed here. Free molecules and solids were relaxed in rev-vdW-DF2 too, in cells and meshes of their own, and each method has one cutoff for them and the slab. Atoms count as bonded within 1.22 times the sum of their covalent radii plus 0.1 Å, and hollows of different stacking aren't told apart.", "search": "The learned potential PET-MAD began 18 scans and 40 guesses with the bonds half made, and refined the lowest, which it also tried at 24 other places. Another learned potential climbed from 32 copies of the lowest tops. DFT tried 3 of the lowest paths, and a lower one may exist. Moves between sites and conformers are taken to be faster than the step. One calculator jumped between all these structures, which is the likely cause of any warning on its trajectory's energy.", "known_errors": ["Against 15 barriers of small molecules on Ru, Rh, Ir and NiAl, derived from measurements (three are those of functionals that match molecular beams, one of them RPBE), the mean absolute error was 0.41 eV (46% of the mean size) in rev-vdW-DF2, 0.50 (55%) in r²SCAN+rVV10, 0.35 (39%) in optB88-vdW and 0.16 (18%) in RPBE. On average rev-vdW-DF2 put the 7 from the gas 0.56 eV (77%) too low, the 5 splittings on the surface 0.29 eV (31%) too low and the 3 recombinations 0.28 eV (22%) too high. In rev-vdW-DF2, 29 differences between them of over 0.2 eV (0.87 on average) were 58% off, and 86% had the right sign. So rev-vdW-DF2 missed our pass mark (0.2 eV and 25%, with differences under 50% off and 85% right in sign). RPBE met it. Trends between faces are barely tested. No measured case had a halogen, a precursor or a large ligand, or was on Mo or a silicide.", "A random 162 steps were searched again on PET-MAD alone, about three times as hard and from another seed. In rev-vdW-DF2 its top was over 0.1 eV lower (about 14% of a typical barrier) in 24, and that much higher in 11. Only 10 of the lower ones were converged saddles that lead to the products, and those were at most 0.5 eV lower.", "As a test of the program alone, VASP made r²SCAN+rVV10 single points on the same structures for 1099 steps of smaller fragments without spin. Its barriers differed from our DFT code's by a mean 0.004 eV (0.6% of their mean size), and by at most 0.03."], "outcome": "The top is a saddle that was converged on DFT's forces, with a negative curvature along its mode. DFT relaxations from its two sides gave the structures before and after it. Those could stop at 0.05 eV/Å, so either may be a shelf and no true minimum.", "top_above_the_reactants_eV": {"rev-vdW-DF2": 0.61, "r²SCAN+rVV10": 0.5, "optB88-vdW": 0.7, "RPBE": 0.76, "range": "0.26 eV, 40% of their mean size (0.20 eV without RPBE)"}, "top_above_the_free_molecule_eV": {"rev-vdW-DF2": -3.21, "r²SCAN+rVV10": -3.66, "optB88-vdW": -3.26, "RPBE": -1.75, "range": "1.91 eV, 64% of their mean size (0.45 eV without RPBE)", "signs": "agree"}, "reaction_energy_eV": {"rev-vdW-DF2": -1.81, "r²SCAN+rVV10": -1.98, "optB88-vdW": -1.85, "RPBE": -1.8, "range": "0.18 eV, 10% of their mean size (0.17 eV without RPBE)", "signs": "agree"}, "rates": {"about": "By transition-state theory, at kT/h over the highest in free energy of the top and the two sides, with no tunnelling, diffusion or count of equivalent paths. Where two fragments meet, a constant is per site, and is to be multiplied by both coverages. The adsorbate's atoms vibrate harmonically on a rigid slab, with imaginary modes and those under 50 cm⁻¹ raised to that, which understates the entropy of what is loosely bound.", "°C": [200, 300, 400], "forward": {"rev-vdW-DF2_zero_point_change_to_the_top_eV": -0.03, "rev-vdW-DF2_prefactor_over_the_top_at_300_°C_per_s": "1.3e+13", "log10_rate_constant_per_s": {"rev-vdW-DF2": [6.8, 8.0, 8.8], "r²SCAN+rVV10": [8.1, 9.0, 9.6], "optB88-vdW": [5.9, 7.2, 8.1], "RPBE": [5.3, 6.7, 7.7], "range": [2.8, 2.3, 1.9], "range_without_RPBE": [2.2, 1.8, 1.5]}}, "backward": {"rev-vdW-DF2_zero_point_change_to_the_top_eV": -0.02, "rev-vdW-DF2_prefactor_over_the_top_at_300_°C_per_s": "1.5e+12", "log10_rate_constant_per_s": {"rev-vdW-DF2": [-13.5, -9.0, -5.8], "r²SCAN+rVV10": [-14.0, -9.4, -6.2], "optB88-vdW": [-14.7, -10.0, -6.7], "RPBE": [-14.9, -10.2, -6.8], "range": [1.4, 1.2, 1.0], "range_without_RPBE": [1.2, 1.0, 0.9]}}, "from_the_gas": {"about": "Of an ideal gas that is trapped at every collision, and then either leaves or takes this step, on 15 sites a nm².", "collisions_per_site_and_s_at_10_Pa": [7400.0, 6800.0, 6200.0], "log10_chance_per_collision": {"rev-vdW-DF2": [0.0, 0.0, 0.0], "r²SCAN+rVV10": [0.0, 0.0, 0.0], "optB88-vdW": [0.0, 0.0, 0.0], "RPBE": [0.0, 0.0, 0.0], "range": [0.0, 0.0, 0.0], "range_without_RPBE": [0.0, 0.0, 0.0]}}}, "in_rev-vdW-DF2": {"apart": {"CF2CCHCCF*": "C to 1 Al and 1 Cu (×2); C to 1 Al (×2)", "CCCHCCF2*": "C to 4 Al; C to 1 Al and 1 Cu; C to 1 Al", "F*": "F to 1 Al"}, "along_the_path": {"before": {"eV_against_the_top_on_the_structures_mesh": -0.33, "parting_F1–C2_Å": 1.41, "bonded": "C to 2 Al and 1 Cu; C to 2 Al; C to 1 Cu; C to 1 Al and 1 Cu"}, "top": {"eV_against_the_top_on_the_structures_mesh": 0.0, "parting_F1–C2_Å": 1.59, "bonded": "F to 1 Al; C to 2 Al and 1 Cu; C to 2 Al; C to 1 Cu; C to 1 Al and 1 Cu"}, "after": {"eV_against_the_top_on_the_structures_mesh": -2.02, "parting_F1–C2_Å": 3.26, "bonded": "F to 1 Al; C to 2 Al and 1 Cu; C to 2 Al; C to 1 Al and 1 Cu"}}, "at_the_top": {"bonds_to_the_slab_Å": {"F1–Al(s)": [2.15], "C2–Cu(s)": [2.0], "C2–Al(s)": [2.06, 2.3], "C3–Al(s)": [2.08, 2.21], "C4–Cu(s)": [2.27], "C6–Al(s)": [1.99], "C6–Cu(s)": [2.26]}, "own_bonds_Å": {"F1–C2": 1.59, "C2–C3": 1.39, "C3–C4": 1.43, "C4–H5": 1.1, "C4–C6": 1.46, "C6–C7": 1.36, "C7–F8": 1.33, "C7–F9": 1.33}, "bader_charge_e": -2.8, "bader_charges_e": {"F1": -0.64, "C2": -0.53, "C3": -0.86, "C4": -0.09, "H5": 0.07, "C6": -0.56, "C7": 1.09, "F8": -0.65, "F9": -0.63}, "work_function_eV": {"clean": 4.6, "with_it": 4.61}, "d_band_centre_of_the_bonded_atoms_when_clean_eV": -3.3, "largest_move_of_a_slab_atom_Å": 0.86, "wavenumbers_cm-1": "190i 46 72 97 148 162 190 229 276 328 340 403 453 466 516 530 601 695 809 949 1050 1171 1210 1285 1362 1542 3020", "structure_Å": "F1 0.00 0.00 1.92; C2 0.10 0.68 0.49; C3 1.33 1.30 0.26; C4 2.46 1.22 1.14; H5 2.37 0.52 1.98; C6 3.44 2.29 1.26; C7 4.33 2.28 2.28; F8 5.22 3.25 2.50; F9 4.44 1.35 3.22; Al(s) -0.38 -1.31 0.26; Al(s) 0.05 2.79 -0.42; Cu(s) -1.72 0.88 -0.31; Al(s) 2.10 1.01 -1.79; Cu(s) 4.22 0.78 -0.22; Al(s) 3.26 3.73 -0.10"}}, "notes": ["No barrier was sought between the gas and its adsorbed state."], "notes_on_the_results": {"doubts": ["The top moves an atom of the slab by 0.86 Å, so it doesn't simply lie on the face as that was cut."]}, "run_times": ["a search for a fragment's poses with the learned potential PET-MAD (81 atoms): 897 s on 16 vCPUs (Intel Xeon).", "a search for a step's saddles with the learned potential PET-MAD (81 atoms): 965 s on 16 vCPUs (Intel Xeon).", "rev-vdW-DF2 search for a saddle and its ends in our DFT code, with the learned potential PET-MAD choosing the steps (81 atoms): 998 s on 16 vCPUs (Intel Xeon).", "rev-vdW-DF2 relaxation of a slab in our DFT code (72 atoms): 53 s on 16 vCPUs (Intel Xeon).", "rev-vdW-DF2 single point on a slab in our DFT code, with a search for lower electronic states, 3 runs (72 to 81 atoms): 18 to 452 s each on 16 vCPUs (AMD EPYC, Intel Xeon).", "r²SCAN+rVV10 single point on a slab in our DFT code, with a search for lower electronic states, 2 runs (72 to 81 atoms): 108 to 152 s each on 16 vCPUs (AMD EPYC, Intel Xeon).", "optB88-vdW single point on a slab in our DFT code, with a search for lower electronic states, 2 runs (72 to 81 atoms): 28 to 42 s each on 16 vCPUs (AMD EPYC).", "RPBE single point on a slab in our DFT code, with a search for lower electronic states, 2 runs (72 to 81 atoms): 21 to 54 s each on 16 vCPUs (AMD EPYC, Intel Xeon).", "searches for saddles and their ends with a learned potential, and not DFT (81 atoms): 23 s on one shared H100.", "rev-vdW-DF2 force constants of an adsorbate by finite differences in our DFT code, 2 runs (81 atoms): 330 to 401 s each on 16 vCPUs (AMD EPYC)."]}